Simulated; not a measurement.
{"material": "BiScO₃/NaTa₀.₇₅Nb₀.₂₅O₃ on KTaO₃(001)", "family": "junctions of perovskite oxides", "design": {"substrate": "KTaO3", "face": "001", "first": "BiScO3", "second": "NaTa0.75Nb0.25O3"}, "junction": "BiScO₃/NaTa₀.₇₅Nb₀.₂₅O₃ on KTaO₃(001)", "structure": "perovskite", "substrate": "KTaO₃", "face": "(001)", "method": {"program": "dft", "version": "0.2.0 for most permittivities and relaxations of superlattices", "settings": "PAW at 520 eV. Each layer is relaxed in r²SCAN as a strained bulk crystal. Its band edges are those of a dielectric-dependent hybrid, which is PBE0 with its share of exact exchange set once to the inverse of the layer's electronic permittivity in r²SCAN. r²SCAN adds the shifts from a finer k-mesh and from spin–orbit coupling. The potentials at the atoms of an r²SCAN superlattice line up the two layers, whose middles are held while the interfaces relax, and the barriers are the mean of its two interfaces'."}, "check_against_measurements": {"summary": "The barrier for holes was compared with five measured junctions (Schafranek et al., 2011; Treske et al., 2015; Baniecki et al., 2017; Kim et al., 2019; Hoffmann et al., 2026), which are too few for a verdict. Two of the five are photoemission values that their authors think 0.3 and 0.4 eV too small, and two more junctions were left out since laboratories disagree. Its mean error was 0.58 eV in a value, more than the measured values' mean size of 0.34 eV, and 0.43 eV in a change between two junctions, which beats predicting no change (0.73 eV) only through one of the five. Two barriers calculated as 1.1 eV were measured as 0.16 and 0.30 eV, and one calculated as −0.54 eV as 0.15 eV. HSE06, which hadn't been chosen beforehand, did better on the same five, with 0.37 eV in a value and 0.16 eV in a change. The barrier for electrons did worse than predicting no change, with a mean error of 1.2 eV on six junctions, whose values were derived from valence offsets and gaps, or from tunnelling fits that their authors call underestimates (Kim et al., 2017 and 2019; Cho et al., 2021). Alloys and the gaps are unchecked.", "properties": {"barrier for holes": {"bar": "missed, with too few cases, an error in a change of 0.43 eV, against a bar of 0.35 and 0.73 for predicting no change, and an error in a value of 0.58 eV, against a bar of 0.17", "least_change_taken_as_resolved": "0.75 eV"}}, "failed": {"barrier for electrons": "an error in a change of 0.83 eV, against a bar of 0.13 and 0.27 for predicting no change"}}, "warnings": "An alloy is one small ordered cell, the interfaces are undoped, and the atoms don't vibrate. Whether a layer could be grown, or would relax its strain, separate or take another structure, is untested. Each bulk layer keeps a centre of inversion, so a ferroelectric is calculated unpolarised. The superlattice's free planes can polarise. In five junctions with a titanate, barring their moves in the plane changed the r²SCAN line-up by up to 0.05 eV. Relaxed in the DFT code's r²SCAN, eleven alloys' lattice constants lay from 0.1% below to 0.8% above the interpolated ones, so an alloy's strains can be out by that much. Two B cations in equal amounts are in rock-salt order, whose gap may be far from a random alloy's. The layers share an AO plane at one interface and a BO₂ plane at the other, and the barriers are the mean of the two. Those planes leave no charge even where the cations' valences differ, so any electron gas is left out.", "definitions": "The barrier for electrons is the second layer's conduction edge less the first's, and that for holes is the first's valence edge less the second's. Of the four methods, the last is the result, and the only one that the check against measurements speaks of. The substrate only sets the lattice in the plane. Strain is positive under tension, against a lattice that in an alloy is interpolated linearly between calculated ones.", "barriers_from_the_first_layer_into_the_second_eV": {"r²SCAN": {"electrons": -1.341, "holes": 0.5}, "HSE06": {"electrons": -1.285, "holes": 0.732}, "dielectric-dependent hybrid": {"electrons": -1.162, "holes": 0.831}, "that hybrid with spin–orbit coupling": {"electrons": -0.666, "holes": 0.808}}, "calculated_alignment": "staggered (type II)", "layers": [{"material": "BiScO₃", "is_an_ordered_model_of_an_alloy": false, "strains_along_the_cell_vectors_in_the_plane_percent": [-0.95, -0.95], "principal_strains_in_the_plane_percent": [-0.95, -0.95], "strain_along_the_growth_percent": 0.68, "mean_bonds_A": {"Sc–O": 2.112}, "mean_B_O_B_angles_degrees": {"in the plane": 143.4, "across the plane": 143.9}, "electronic_permittivity_r2scan": 6.05, "share_of_exact_exchange": 0.165, "orbitals_of_the_edges_r2scan": {"valence": {"O 2p": 0.784, "Sc 4s": 0.006, "Sc 3d": 0.022, "Bi 6s": 0.16, "Bi 6p": 0.022}, "conduction": {"O 2s": 0.132, "O 2p": 0.114, "Sc 3s": 0.006, "Sc 4s": 0.012, "Sc 3d": 0.218, "Bi 6p": 0.517}}, "gap_eV": {"r²SCAN": 3.278, "HSE06": 3.916, "dielectric-dependent hybrid": 4.018, "that hybrid with spin–orbit coupling": 3.525}, "structure_before_relaxing_A": {"symbols": ["O", "O", "O", "O", "O", "O", "O", "O", "O", "O", "O", "O", "Sc", "Sc", "Sc", "Sc", "Bi", "Bi", "Bi", "Bi"], "cell": [[5.643, 0.0, 0.0], [0.0, 5.643, 0.0], [0.0, 0.0, 8.103172]], "positions": [[1.269675, 1.551825, -0.202574], [4.091175, 1.269675, 0.202574], [1.551825, 4.373325, -0.202574], [4.373325, 4.091175, 0.202574], [0.282158, 0.0, 2.025793], [2.539342, 2.8215, 2.025793], [1.269675, 1.551825, 4.25416], [4.091175, 1.269675, 3.849012], [1.551825, 4.373325, 4.25416], [4.373325, 4.091175, 3.849012], [-0.282158, 0.0, 6.077379], [3.103658, 2.8215, 6.077379], [0.0, 0.0, 0.0], [2.8215, 2.8215, 0.0], [0.0, 0.0, 4.051586], [2.8215, 2.8215, 4.051586], [2.8215, 0.0, 2.025793], [0.0, 2.8215, 2.025793], [2.8215, 0.0, 6.077379], [0.0, 2.8215, 6.077379]]}, "structure_after_relaxing_A": {"symbols": ["O", "O", "O", "O", "O", "O", "O", "O", "O", "O", "O", "O", "Sc", "Sc", "Sc", "Sc", "Bi", "Bi", "Bi", "Bi"], "cell": [[5.643, 0.0, 0.0], [0.0, 5.643, 0.0], [0.0, 0.0, 8.112075]], "positions": [[1.060788, 1.740361, 7.659018], [3.882288, 1.081139, 0.453057], [1.760712, 4.561861, 7.659018], [4.582212, 3.902639, 0.453057], [0.638823, 0.16853, 2.028019], [2.182677, 2.99003, 2.028019], [1.060788, 1.740361, 4.509095], [3.882288, 1.081139, 3.60298], [1.760712, 4.561861, 4.509095], [4.582212, 3.902639, 3.60298], [5.004177, -0.16853, 6.084056], [3.460323, 2.65297, 6.084056], [0.0, 0.0, -0.0], [2.8215, 2.8215, -0.0], [-0.0, 0.0, 4.056038], [2.8215, 2.8215, 4.056038], [2.870314, -0.202668, 2.028019], [-0.048814, 2.618832, 2.028019], [2.772686, 0.202668, 6.084056], [0.048814, 3.024168, 6.084056]]}}, {"material": "NaTa₀.₇₅Nb₀.₂₅O₃", "is_an_ordered_model_of_an_alloy": true, "strains_along_the_cell_vectors_in_the_plane_percent": [2.77, 2.77], "principal_strains_in_the_plane_percent": [2.77, 2.77], "strain_along_the_growth_percent": -0.5, "mean_bonds_A": {"Ta–O": 1.997, "Nb–O": 1.999}, "mean_B_O_B_angles_degrees": {"in the plane": 165.1, "across the plane": 157.7}, "electronic_permittivity_r2scan": 4.97, "share_of_exact_exchange": 0.201, "orbitals_of_the_edges_r2scan": {"valence": {"O 2p": 0.999}, "conduction": {"O 2p": 0.02, "Ta 5d": 0.405, "Nb 4d": 0.572}}, "gap_eV": {"r²SCAN": 2.438, "HSE06": 3.363, "dielectric-dependent hybrid": 3.688, "that hybrid with spin–orbit coupling": 3.666}, "structure_before_relaxing_A": {"symbols": ["O", "O", "O", "O", "O", "O", "O", "O", "O", "O", "O", "O", "Ta", "Ta", "Ta", "Nb", "Na", "Na", "Na", "Na"], "cell": [[5.643, 0.0, 0.0], [0.0, 5.643, 0.0], [0.0, 0.0, 7.63882]], "positions": [[1.269675, 1.551825, -0.190981], [4.091175, 1.269675, 0.190981], [1.551825, 4.373325, -0.190981], [4.373325, 4.091175, 0.190981], [0.282134, 0.0, 1.909705], [2.539366, 2.8215, 1.909705], [1.269675, 1.551825, 4.010392], [4.091175, 1.269675, 3.628429], [1.551825, 4.373325, 4.010392], [4.373325, 4.091175, 3.628429], [-0.282134, 0.0, 5.729115], [3.103634, 2.8215, 5.729115], [0.0, 0.0, 0.0], [2.8215, 2.8215, 0.0], [0.0, 0.0, 3.81941], [2.8215, 2.8215, 3.81941], [2.8215, 0.0, 1.909705], [0.0, 2.8215, 1.909705], [2.8215, 0.0, 5.729115], [0.0, 2.8215, 5.729115]]}, "structure_after_relaxing_A": {"symbols": ["O", "O", "O", "O", "O", "O", "O", "O", "O", "O", "O", "O", "Ta", "Ta", "Ta", "Nb", "Na", "Na", "Na", "Na"], "cell": [[5.643, 0.0, 0.0], [0.0, 5.643, 0.0], [-0.001128, -0.000164, 7.726125]], "positions": [[1.410069, 1.410721, 7.464655], [4.232156, 1.411224, 0.261484], [1.409716, 4.231612, 7.464642], [4.231803, 4.232114, 0.261471], [0.380189, -0.000399, 1.930773], [2.441351, 2.82161, 1.931945], [1.408207, 1.408781, 4.125023], [4.233308, 1.408406, 3.601069], [1.408564, 4.23443, 4.125056], [4.233665, 4.234055, 3.601102], [5.261684, 0.000235, 5.795352], [3.200522, 2.821226, 5.79418], [-0.0, -0.0, -0.0], [2.8215, 2.8215, -0.0], [-0.000564, -8.2e-05, 3.863063], [2.820936, 2.821418, 3.863063], [2.859985, 0.000355, 1.936398], [-0.04212, 2.821521, 1.938169], [2.781887, -0.000519, 5.789727], [0.040993, 2.821315, 5.787956]]}}], "superlattice": {"thicknesses_A": {"BiScO₃": 22.3, "NaTa₀.₇₅Nb₀.₂₅O₃": 25.1}, "atoms_held": [1, 3, 6, 8, 11, 14, 17, 20, 23, 26, 29, 31, 34, 36, 39, 42, 45, 48, 51, 53, 56, 59, 63, 66, 70, 73, 76, 79, 82, 85, 89, 92, 95, 98, 102, 105, 108, 111, 115, 118], "structure_before_relaxing_A": {"symbols": ["O", "O", "O", "O", "O", "O", "O", "O", "O", "O", "O", "O", "O", "O", "O", "O", "O", "O", "O", "O", "O", "O", "O", "O", "O", "O", "O", "O", "O", "O", "O", "O", "O", "Sc", "Sc", "Sc", "Sc", "Sc", "Sc", "Sc", "Sc", "Sc", "Sc", "Sc", "Bi", "Bi", "Bi", "Bi", "Bi", "Bi", "Bi", "Bi", "Bi", "Bi", "Bi", "O", "O", "O", "O", "O", "O", "O", "O", "O", "O", "O", "O", "O", "O", "O", "O", "O", "O", "O", "O", "O", "O", "O", "O", "O", "O", "O", "O", "O", "O", "O", "O", "O", "O", "O", "O", "O", "O", "O", "Ta", "Ta", "Ta", "Ta", "Ta", "Ta", "Ta", "Ta", "Ta", "Ta", "Nb", "Nb", "Nb", "Na", "Na", "Na", "Na", "Na", "Na", "Na", "Na", "Na", "Na", "Na", "Na", "Na"], "cell": [[5.643, 0.0, 0.0], [0.0, 5.643, 0.0], [-0.003666, -0.000533, 47.418112]], "positions": [[1.057122, 1.739828, 46.965055], [1.060788, 1.740361, 7.659018], [1.060788, 1.740361, 15.771093], [3.882288, 1.081139, 8.565132], [3.882288, 1.081139, 16.677207], [1.757046, 4.561328, 46.965055], [1.760712, 4.561861, 7.659018], [1.760712, 4.561861, 15.771093], [4.582212, 3.902639, 8.565132], [4.582212, 3.902639, 16.677207], [0.638823, 0.16853, 2.028019], [0.638823, 0.16853, 10.140094], [0.638823, 0.16853, 18.252169], [2.182677, 2.99003, 2.028019], [2.182677, 2.99003, 10.140094], [2.182677, 2.99003, 18.252169], [1.060788, 1.740361, 4.509095], [1.060788, 1.740361, 12.62117], [1.060788, 1.740361, 20.733245], [3.882288, 1.081139, 3.60298], [3.882288, 1.081139, 11.715055], [3.882288, 1.081139, 19.82713], [1.760712, 4.561861, 4.509095], [1.760712, 4.561861, 12.62117], [1.760712, 4.561861, 20.733245], [4.582212, 3.902639, 3.60298], [4.582212, 3.902639, 11.715055], [4.582212, 3.902639, 19.82713], [5.004177, 5.47447, 6.084056], [5.004177, 5.47447, 14.196131], [3.460323, 2.65297, 6.084056], [3.460323, 2.65297, 14.196131], [3.460323, 2.65297, 22.308206], [-0.0, -0.0, -0.0], [-0.0, -0.0, 8.112075], [-0.0, -0.0, 16.22415], [2.8215, 2.8215, 8.112075], [2.8215, 2.8215, 16.22415], [-0.0, -0.0, 4.056038], [-0.0, -0.0, 12.168113], [-0.0, -0.0, 20.280188], [2.8215, 2.8215, 4.056038], [2.8215, 2.8215, 12.168113], [2.8215, 2.8215, 20.280188], [2.870314, 5.440332, 2.028019], [2.870314, 5.440332, 10.140094], [2.870314, 5.440332, 18.252169], [5.594186, 2.618832, 2.028019], [5.594186, 2.618832, 10.140094], [5.594186, 2.618832, 18.252169], [2.772686, 0.202668, 6.084056], [2.772686, 0.202668, 14.196131], [0.048814, 3.024168, 6.084056], [0.048814, 3.024168, 14.196131], [0.048814, 3.024168, 22.308206], [1.410915, 1.410844, 23.978267], [1.409787, 1.41068, 31.704392], [1.408659, 1.410516, 39.430517], [4.231874, 1.411183, 24.501221], [4.230746, 1.411019, 32.227346], [4.229618, 1.410855, 39.953471], [4.232156, 1.411224, 0.261484], [1.410562, 4.231735, 23.978254], [1.409434, 4.231571, 31.704379], [1.408306, 4.231407, 39.430504], [4.231521, 4.232073, 24.501208], [4.230393, 4.231909, 32.227333], [4.229265, 4.231745, 39.953458], [4.231803, 4.232114, 0.261471], [0.379907, 5.64256, 26.17051], [0.378779, 5.642396, 33.896635], [0.377651, 5.642232, 41.62276], [2.441069, 2.821569, 26.171682], [2.439941, 2.821405, 33.897807], [2.438813, 2.821241, 41.623932], [1.407925, 1.40874, 28.36476], [1.406797, 1.408576, 36.090885], [1.405669, 1.408412, 43.81701], [4.233026, 1.408365, 27.840806], [4.231898, 1.408201, 35.566931], [4.23077, 1.408037, 43.293056], [1.408282, 4.234389, 28.364793], [1.407154, 4.234225, 36.090918], [1.406026, 4.234061, 43.817043], [4.233383, 4.234014, 27.840839], [4.232255, 4.23385, 35.566964], [4.231127, 4.233686, 43.293089], [5.26253, 0.000358, 22.308964], [5.261402, 0.000194, 30.035089], [5.260274, 3e-05, 37.761214], [5.259146, -0.000134, 45.487339], [3.20024, 2.821185, 30.033917], [3.199112, 2.821021, 37.760042], [3.197984, 2.820857, 45.486167], [-0.000282, -4.1e-05, 24.239737], [-0.00141, -0.000205, 31.965862], [-0.002538, -0.000369, 39.691987], [2.821218, 2.821459, 24.239737], [2.82009, 2.821295, 31.965862], [2.818962, 2.821131, 39.691987], [2.8215, 2.8215, -0.0], [-0.000846, -0.000123, 28.1028], [-0.001974, -0.000287, 35.828925], [-0.003102, -0.000451, 43.55505], [2.820654, 2.821377, 28.1028], [2.819526, 2.821213, 35.828925], [2.818398, 2.821049, 43.55505], [2.859703, 0.000314, 26.176135], [2.858575, 0.00015, 33.90226], [2.857447, -1.4e-05, 41.628385], [5.600598, 2.82148, 26.177906], [5.59947, 2.821316, 33.904031], [5.598342, 2.821152, 41.630156], [2.782733, 5.642604, 22.303339], [2.781605, 5.64244, 30.029464], [2.780477, 5.642276, 37.755589], [2.779349, 5.642112, 45.481714], [0.040711, 2.821274, 30.027693], [0.039583, 2.82111, 37.753818], [0.038455, 2.820946, 45.479943]]}, "structure_after_relaxing_A": {"symbols": ["O", "O", "O", "O", "O", "O", "O", "O", "O", "O", "O", "O", "O", "O", "O", "O", "O", "O", "O", "O", "O", "O", "O", "O", "O", "O", "O", "O", "O", "O", "O", "O", "O", "Sc", "Sc", "Sc", "Sc", "Sc", "Sc", "Sc", "Sc", "Sc", "Sc", "Sc", "Bi", "Bi", "Bi", "Bi", "Bi", "Bi", "Bi", "Bi", "Bi", "Bi", "Bi", "O", "O", "O", "O", "O", "O", "O", "O", "O", "O", "O", "O", "O", "O", "O", "O", "O", "O", "O", "O", "O", "O", "O", "O", "O", "O", "O", "O", "O", "O", "O", "O", "O", "O", "O", "O", "O", "O", "O", "Ta", "Ta", "Ta", "Ta", "Ta", "Ta", "Ta", "Ta", "Ta", "Ta", "Nb", "Nb", "Nb", "Na", "Na", "Na", "Na", "Na", "Na", "Na", "Na", "Na", "Na", "Na", "Na", "Na"], "cell": [[5.643, 0.0, 0.0], [0.0, 5.643, 0.0], [-0.003666, -0.000533, 47.418112]], "positions": [[1.15402, 1.803171, 47.158241], [1.060788, 1.740361, 7.659018], [1.035812, 1.759871, 15.794789], [3.882288, 1.081139, 8.565132], [3.849979, 1.07006, 16.658352], [1.842352, 4.568421, 47.199678], [1.760712, 4.561861, 7.659018], [1.746613, 4.569863, 15.772422], [4.582212, 3.902639, 8.565132], [4.539769, 3.944151, 16.70877], [0.607887, 0.176835, 2.028506], [0.638823, 0.16853, 10.140094], [0.631729, 0.212832, 18.248252], [2.278439, 3.009039, 1.986729], [2.182677, 2.99003, 10.140094], [2.218047, 2.975814, 18.256021], [1.085768, 1.748523, 4.506735], [1.060788, 1.740361, 12.62117], [1.008752, 1.782913, 20.525864], [3.971823, 1.166488, 3.538455], [3.882288, 1.081139, 11.715055], [3.907393, 1.0892, 19.770245], [1.789978, 4.589397, 4.471323], [1.760712, 4.561861, 12.62117], [1.577916, 4.421739, 20.833524], [4.57198, 3.927295, 3.614831], [4.582212, 3.902639, 11.715055], [4.612658, 3.852501, 20.062755], [5.005469, 5.481851, 6.081409], [5.004177, 5.47447, 14.196131], [3.463482, 2.653638, 6.083343], [3.460323, 2.65297, 14.196131], [3.205357, 2.62411, 22.368144], [0.037773, -0.008609, -0.032746], [0.0, 0.0, 8.112075], [-0.011618, -0.009824, 16.216617], [2.8215, 2.8215, 8.112075], [2.833294, 2.843408, 16.233133], [0.001355, 0.00916, 4.040948], [0.0, 0.0, 12.168113], [0.009326, 0.042249, 20.310948], [2.831251, 2.829829, 4.048592], [2.8215, 2.8215, 12.168113], [2.815577, 2.792032, 20.310579], [2.83342, 5.423604, 1.979457], [2.870314, 5.440332, 10.140094], [2.892948, 5.477783, 18.21624], [5.497816, 2.593746, 2.024362], [5.594186, 2.618832, 10.140094], [5.674334, 2.562986, 18.318949], [2.768886, 0.20035, 6.087327], [2.772686, 0.202668, 14.196131], [0.045533, 3.019895, 6.071142], [0.048814, 3.024168, 14.196131], [0.126872, 3.202399, 22.031272], [1.38671, 1.375945, 24.011786], [1.409787, 1.41068, 31.704392], [1.495162, 1.301678, 39.431895], [4.230991, 1.366069, 24.602243], [4.230746, 1.411019, 32.227346], [4.333094, 1.496008, 39.954274], [3.952015, 1.28606, 0.48612], [1.434983, 4.197413, 23.950514], [1.409434, 4.231571, 31.704379], [1.318801, 4.117801, 39.428372], [4.236825, 4.174111, 24.549984], [4.230393, 4.231909, 32.227333], [4.113945, 4.314422, 39.951116], [4.441324, 3.985413, 0.497159], [0.39153, 5.49436, 26.192595], [0.378779, 5.642396, 33.896635], [0.37003, 5.541095, 41.613413], [2.420779, 2.720013, 26.195467], [2.439941, 2.821405, 33.897807], [2.43118, 2.726004, 41.61703], [1.526402, 1.251689, 28.371407], [1.406797, 1.408576, 36.090885], [1.314333, 1.447676, 43.837729], [4.383855, 1.513525, 27.831448], [4.231898, 1.408201, 35.566931], [4.1486, 1.276813, 43.286057], [1.287214, 4.082029, 28.387438], [1.407154, 4.234225, 36.090918], [1.522269, 4.26516, 43.804876], [4.083425, 4.340198, 27.849952], [4.232255, 4.23385, 35.566964], [4.306046, 4.081709, 43.26151], [5.183643, -0.13793, 22.377856], [5.256985, -0.025004, 30.035742], [5.260274, 3e-05, 37.761214], [5.227464, -0.184369, 45.427465], [3.200056, 2.78772, 30.036301], [3.199112, 2.821021, 37.760042], [3.243457, 2.710862, 45.500699], [-0.015352, 0.122704, 24.28085], [-0.00141, -0.000205, 31.965862], [0.004008, 0.111228, 39.705709], [2.861254, 2.903, 24.252682], [2.82009, 2.821295, 31.965862], [2.811703, 2.931003, 39.680527], [2.733561, 2.840662, -0.06457], [0.012099, 0.143798, 28.110836], [-0.001974, -0.000287, 35.828925], [-0.017233, 0.120603, 43.582698], [2.794447, 2.977502, 28.102897], [2.819526, 2.821213, 35.828925], [2.833432, 2.941232, 43.515231], [2.829373, 0.223553, 26.263463], [2.858575, 0.00015, 33.90226], [2.821739, 0.186234, 41.570514], [5.622694, 3.03203, 26.24168], [5.59947, 2.821316, 33.904031], [5.635114, 3.007729, 41.557029], [2.797094, 5.800251, 22.334057], [2.808771, 5.72706, 30.074908], [2.780477, 5.642276, 37.755589], [2.830901, 5.802005, 45.368003], [0.005424, 2.883808, 30.079239], [0.039583, 2.82111, 37.753818], [-0.013972, 2.993481, 45.363068]]}}, "run_times": ["r²SCAN relaxation of a strained layer in the DFT code, 4 runs (20 atoms): 54 to 92 s each on 16 vCPUs (Intel Xeon).", "r²SCAN bands and permittivity of a strained layer in the DFT code, 2 runs (20 atoms): 149 to 164 s each on 16 vCPUs (Intel Xeon).", "r²SCAN, HSE06, dielectric-dependent hybrid and spin–orbit levels of a strained layer in the DFT code, 2 runs (20 atoms): 221 to 223 s each on 16 vCPUs (Intel Xeon).", "r²SCAN relaxation of the superlattice (120 atoms): 310 s on 16 vCPUs (Intel Xeon)."]}